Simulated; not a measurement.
{"material": "I4/mmm MoSi₂(001) on I4/mcm W₅Si₃(100)", "family": "joints between two conductors", "design": {"substrate": "W5Si3", "film": "MoSi2", "fit": 1}, "method": "One abrupt interface between two stoichiometric slabs in vacuum, at 0 K, with the film strained to the substrate. Indices are on the axes of each space group's standard setting. Each crystal was relaxed beforehand in r²SCAN+rVV10 in VASP. The learned potential PET-MAD ranked its faces and endings, and with D3 chose the arrangement, and but for magnetic metals and some other magnets set the film's thinning and inner displacements and each slab's far face, which DFT holds as they are. r²SCAN+rVV10 in our DFT code (PAW, 480 eV, dipole correction) relaxed up to 6 Å on each side of the interface, and the same atoms of each slab alone, for up to three pairs of endings. The values are those of the pair with the highest work of separation less the cost of its two cuts, which is the potential's less what the bare slabs gain in DFT.", "check_against_measurements": {"summary": "The works were compared with published values for 30 pairs. The 6 pairs of solid elements, whose values rest on estimated surface energies, were 0.27 J/m² off (root mean square), but the 24 of a metal on a carbide, nitride or boride, mostly measured as liquid drops and then raised by 28% (the median by which the solid metals' calculated surface energies exceed their liquids' measured surface tensions), were 1.3 J/m² too high on average, and their differences hardly beat predicting none (1.15 against 1.26 J/m²). The work functions of 41 faces, nearly all of elements, were 0.31 eV off, and 0.11 eV too low on average. Works between other compounds, and the distance, are unchecked. About a fifth of the library was added after this comparison: most of its magnets, ordered alloys and semimetals, every crystal of over 24 atoms, and those with Pr, Nd or a noble gas.", "properties": {"work of separation": {"bar": "missed, with an error in a change of 1.18 J/m², against a bar of 0.45 and 1.44 for predicting no change", "least_change_taken_as_resolved": "1.45 J/m²"}, "contact potential": {"bar": "missed, with an error in a change of 0.41 eV, against a bar of 0.30 and 0.82 for predicting no change", "least_change_taken_as_resolved": "0.45 eV"}}}, "warnings": ["Nothing tests how far the two crystals would react in time, or whether this interface could be grown. Other faces, endings or oxygen contents can give very different values."], "substrate": {"formula": "W5Si3", "space_group": "I4/mcm", "lattice_lengths_A": [9.595, 9.595, 4.925], "face": "(100)", "cells_in_the_ending": 1, "outer_planes_before_relaxing": "W₂, Si₂ at 1.0 Å, W₂ at 1.9 Å, W₂Si₂ at 2.7 Å", "on_the_relaxed_bare_face": "each element's outermost atom lies at a depth of 0.0 Å for W and 0.5 Å for Si", "bare_work_function_eV": 4.41}, "film": {"formula": "MoSi2", "space_group": "I4/mmm", "lattice_lengths_A": [3.198, 3.198, 7.817], "face": "(001)", "cells_in_the_ending": 1, "outer_planes_before_relaxing": "Si, Mo at 1.3 Å, Si at 2.6 Å", "on_the_relaxed_bare_face": "each element's outermost atom lies at a depth of 0.0 Å for Si and 1.2 Å for Mo", "note": "The lattice lengths are the unstrained crystal's, and the bare levels the strained film's.", "bare_work_function_eV": 4.6}, "fit": "9 cells of MoSi₂(001) on 2 of W₅Si₃(100), with [010] along [010], in 94.5 Å² and 177 atoms; the film is strained by +2.7% and +0.0% in the plane and −0.1% along its normal", "values": {"work_of_separation_J_per_m2": 2.79, "shortest_distance_across_A": 2.31, "contact_potential_eV": 0.2}, "standard_errors": {}, "definitions": {"work_of_separation_J_per_m2": "The energy to part the interface into two relaxed slabs, with the film still strained.", "shortest_distance_across_A": "The shortest distance between an atom of the substrate and one of the film.", "contact_potential_eV": "The film's work function less the substrate's, on the bare faces that join."}, "search": ["the learned potential PET-MAD, with D3's dispersion, relaxed 32 placings, and has a work of separation of 2.71 J/m² for this one", "W₅Si₃ ends, before relaxing and in one cell of its face, in W₂, Si₂ at 1.0 Å, W₂ at 1.9 Å, W₂Si₂ at 2.7 Å", "MoSi₂ ends, before relaxing and in one cell of its face, in Si, Mo at 1.3 Å, Si at 2.6 Å"], "other_endings": [], "bonding": "shortest distance across 2.31 Å (Si–W, the film's atom first); contacts within 1.17 times their covalent radii and 0.7 Å of both atoms' shortest: Si–W 14.8 per nm² at 2.31–2.85 Å, Si–Si 3.2 per nm² at 2.56–2.58 Å, Mo–W 1.1 per nm² at 2.91 Å", "structure": {"cell_A": [[0.0, 9.595, 0.0], [-9.851, 0.0, 0.0], [0.0, 0.0, 40.32]], "symbols": "W W Si Si W W W W Si Si W W Si Si W W W W Si Si W W W W Si Si W W Si Si W W W W Si Si W W W W Si Si W W Si Si W W W W Si Si W W W W Si Si W W Si Si W W W W Si Si W W W W Si Si W W Si Si W W W W Si Si W W W W Si Si W W Si Si W W Si Mo Si Si Mo Si Si Mo Si Si Mo Si Si Mo Si Si Mo Si Si Mo Si Si Mo Si Si Mo Si Si Mo Si Si Mo Si Si Mo Si Si Mo Si Si Mo Si Si Mo Si Si Mo Si Si Mo Si Si Mo Si Si Mo Si Si Mo Si Si Mo Si Si Mo Si Si Mo Si Si Mo Si Si Mo Si Si Mo Si Si Mo Si", "substrate_atoms": 96, "positions_from_the_learned_potential_A": [[-9.85, 4.18, 7.2], [-2.46, 5.42, 7.2], [-2.46, 2.99, 7.85], [-9.84, 6.6, 7.84], [-2.46, 7.38, 8.87], [-9.85, 2.22, 8.87], [-3.69, 4.8, 9.59], [-1.23, 4.8, 9.59], [-3.7, 0.0, 9.22], [-1.23, 0.0, 9.22], [-2.46, 2.12, 10.24], [-9.85, 7.48, 10.23], [-2.46, 6.44, 11.18], [-9.85, 3.16, 11.18], [-2.46, 8.93, 11.58], [-0.0, 0.66, 11.59], [-9.85, 5.54, 12.18], [-2.46, 4.06, 12.18], [-0.0, 7.99, 12.7], [-2.46, 1.61, 12.7], [-0.0, 2.65, 13.58], [-2.46, 6.94, 13.58], [-1.23, 0.0, 14.31], [-3.69, 0.0, 14.31], [-1.23, 4.8, 14.31], [-3.69, 4.8, 14.31], [-0.0, 6.94, 15.03], [-2.46, 2.65, 15.03], [-9.85, 1.61, 15.94], [-2.47, 7.99, 15.91], [-9.85, 4.06, 16.44], [-2.46, 5.53, 16.43], [-2.46, 0.67, 17.03], [-0.0, 8.91, 17.01], [-2.44, 3.13, 17.47], [-9.85, 6.41, 17.44], [-2.45, 7.49, 18.36], [-9.85, 2.13, 18.42], [-3.7, 4.76, 18.98], [-1.24, 4.8, 19.04], [-3.68, 0.03, 19.37], [-1.22, 9.58, 19.34], [-2.39, 2.13, 19.84], [-4.92, 7.49, 19.66], [-2.48, 6.57, 20.72], [-4.92, 2.79, 20.75], [-4.92, 5.7, 21.43], [-2.77, 4.14, 21.47], [-4.92, 4.18, 7.2], [-7.39, 5.42, 7.2], [-7.39, 2.99, 7.85], [-4.92, 6.6, 7.84], [-7.39, 7.38, 8.87], [-4.92, 2.22, 8.87], [-8.62, 4.8, 9.59], [-6.15, 4.8, 9.59], [-8.62, 0.0, 9.22], [-6.16, 0.0, 9.22], [-7.39, 2.12, 10.24], [-4.92, 7.48, 10.23], [-7.38, 6.44, 11.18], [-4.92, 3.16, 11.18], [-7.39, 8.93, 11.58], [-4.93, 0.66, 11.59], [-4.92, 5.54, 12.18], [-7.39, 4.06, 12.18], [-4.93, 7.99, 12.7], [-7.39, 1.61, 12.7], [-4.93, 2.65, 13.58], [-7.39, 6.94, 13.58], [-6.16, 0.0, 14.31], [-8.62, 0.0, 14.31], [-6.16, 4.8, 14.31], [-8.62, 4.8, 14.31], [-4.93, 6.94, 15.03], [-7.39, 2.65, 15.03], [-4.92, 1.6, 15.9], [-7.38, 7.99, 15.91], [-4.92, 4.05, 16.41], [-7.39, 5.53, 16.43], [-7.39, 0.67, 17.03], [-4.93, 8.93, 17.03], [-7.4, 3.13, 17.47], [-4.92, 6.43, 17.42], [-7.4, 7.49, 18.36], [-4.92, 2.11, 18.33], [-8.61, 4.79, 19.05], [-6.15, 4.76, 18.98], [-8.62, 9.58, 19.34], [-6.16, 0.03, 19.37], [-7.45, 2.13, 19.84], [-9.85, 7.43, 19.7], [-7.37, 6.57, 20.72], [-0.0, 3.09, 20.82], [-0.0, 5.54, 21.46], [-7.08, 4.14, 21.48], [-1.64, 7.55, 33.12], [-3.28, 5.96, 31.9], [-1.64, 7.56, 30.64], [-9.85, 9.15, 29.35], [-1.64, 7.56, 28.08], [-3.3, 5.99, 26.77], [-1.67, 7.61, 25.44], [-3.27, 5.94, 24.19], [-1.52, 7.57, 22.9], [-1.64, 1.16, 33.12], [-3.28, 9.15, 31.9], [-1.64, 1.16, 30.64], [-9.85, 2.76, 29.35], [-1.64, 1.16, 28.08], [-3.3, 9.15, 26.76], [-1.68, 1.1, 25.47], [-3.28, 9.18, 24.14], [-1.82, 1.46, 22.57], [-1.64, 4.36, 33.12], [-3.28, 2.76, 31.9], [-1.64, 4.36, 30.64], [-9.85, 5.96, 29.35], [-1.64, 4.36, 28.08], [-3.29, 2.73, 26.81], [-1.68, 4.37, 25.6], [-3.24, 2.75, 24.3], [-1.32, 4.29, 23.28], [-8.2, 7.55, 33.12], [-9.85, 5.96, 31.9], [-8.21, 7.56, 30.64], [-6.57, 9.15, 29.35], [-8.21, 7.56, 28.08], [-0.0, 5.99, 26.82], [-8.18, 7.61, 25.45], [-9.85, 6.03, 24.34], [-8.33, 7.57, 22.9], [-8.2, 1.16, 33.12], [-9.85, 9.15, 31.9], [-8.21, 1.16, 30.64], [-6.57, 2.76, 29.35], [-8.21, 1.16, 28.08], [-9.85, 9.15, 26.77], [-8.17, 1.1, 25.47], [-9.85, 9.2, 24.18], [-8.02, 1.46, 22.57], [-8.2, 4.36, 33.12], [-9.85, 2.76, 31.9], [-8.21, 4.36, 30.64], [-6.57, 5.96, 29.35], [-8.21, 4.36, 28.08], [-0.0, 2.73, 26.83], [-8.17, 4.37, 25.6], [-9.85, 2.61, 24.36], [-8.53, 4.29, 23.28], [-4.92, 7.55, 33.12], [-6.56, 5.96, 31.9], [-4.92, 7.56, 30.64], [-3.28, 9.15, 29.35], [-4.93, 7.56, 28.08], [-6.55, 5.99, 26.77], [-4.92, 7.56, 25.38], [-6.58, 5.94, 24.18], [-4.93, 7.76, 22.8], [-4.92, 1.16, 33.12], [-6.56, 9.15, 31.9], [-4.92, 1.16, 30.64], [-3.28, 2.76, 29.35], [-4.93, 1.16, 28.08], [-6.55, 9.15, 26.76], [-4.92, 1.15, 25.45], [-6.56, 9.18, 24.14], [-4.92, 1.3, 22.86], [-4.92, 4.36, 33.12], [-6.56, 2.76, 31.9], [-4.92, 4.36, 30.64], [-3.28, 5.96, 29.35], [-4.93, 4.36, 28.08], [-6.56, 2.73, 26.81], [-4.92, 4.38, 25.51], [-6.61, 2.75, 24.3], [-4.92, 4.03, 23.09]], "relaxed_positions_A": [[-9.85, 4.18, 7.2], [-2.46, 5.42, 7.2], [-2.46, 2.99, 7.85], [-9.84, 6.6, 7.84], [-2.46, 7.38, 8.87], [-9.85, 2.22, 8.87], [-3.69, 4.8, 9.59], [-1.23, 4.8, 9.59], [-3.7, 0.0, 9.22], [-1.23, 0.0, 9.22], [-2.46, 2.12, 10.24], [-9.85, 7.48, 10.23], [-2.46, 6.44, 11.18], [-9.85, 3.16, 11.18], [-2.46, 8.93, 11.58], [-0.0, 0.66, 11.59], [-9.85, 5.54, 12.18], [-2.46, 4.06, 12.18], [0.0, 7.99, 12.7], [-2.46, 1.61, 12.7], [0.0, 2.65, 13.58], [-2.46, 6.94, 13.58], [-1.23, 0.0, 14.31], [-3.69, 0.0, 14.31], [-1.23, 4.8, 14.31], [-3.69, 4.8, 14.31], [0.0, 6.94, 15.03], [-2.46, 2.65, 15.03], [-9.85, 1.6, 15.93], [-2.46, 7.99, 15.91], [-9.85, 4.03, 16.46], [-2.46, 5.54, 16.46], [-2.47, 0.68, 17.0], [0.0, 8.92, 17.0], [-2.46, 3.15, 17.49], [-9.85, 6.4, 17.45], [-2.46, 7.48, 18.37], [-9.85, 2.17, 18.44], [-3.7, 4.79, 19.02], [-1.24, 4.81, 19.09], [-3.68, 0.04, 19.34], [-1.22, 9.6, 19.34], [-2.41, 2.14, 19.85], [-4.93, 7.51, 19.69], [-2.44, 6.56, 20.75], [-4.93, 2.72, 20.8], [-4.93, 5.75, 21.46], [-2.79, 4.16, 21.5], [-4.92, 4.18, 7.2], [-7.39, 5.42, 7.2], [-7.39, 2.99, 7.85], [-4.92, 6.6, 7.84], [-7.39, 7.38, 8.87], [-4.92, 2.22, 8.87], [-8.62, 4.8, 9.59], [-6.15, 4.8, 9.59], [-8.62, 0.0, 9.22], [-6.16, 0.0, 9.22], [-7.39, 2.12, 10.24], [-4.92, 7.48, 10.23], [-7.38, 6.44, 11.18], [-4.92, 3.16, 11.18], [-7.39, 8.93, 11.58], [-4.93, 0.66, 11.59], [-4.92, 5.54, 12.18], [-7.39, 4.06, 12.18], [-4.93, 7.99, 12.7], [-7.39, 1.61, 12.7], [-4.93, 2.65, 13.58], [-7.39, 6.94, 13.58], [-6.16, 0.0, 14.31], [-8.62, 0.0, 14.31], [-6.16, 4.8, 14.31], [-8.62, 4.8, 14.31], [-4.93, 6.94, 15.03], [-7.39, 2.65, 15.03], [-4.93, 1.6, 15.9], [-7.39, 7.99, 15.91], [-4.93, 4.05, 16.42], [-7.4, 5.53, 16.46], [-7.39, 0.68, 17.0], [-4.93, 8.91, 16.98], [-7.39, 3.15, 17.49], [-4.93, 6.42, 17.44], [-7.39, 7.48, 18.37], [-4.93, 2.12, 18.34], [-8.61, 4.81, 19.09], [-6.15, 4.79, 19.02], [-8.63, 9.6, 19.34], [-6.17, 0.04, 19.34], [-7.44, 2.14, 19.85], [-9.85, 7.44, 19.7], [-7.41, 6.56, 20.75], [0.0, 3.12, 20.86], [0.0, 5.6, 21.49], [-7.06, 4.16, 21.5], [-1.64, 7.51, 33.18], [-3.28, 5.91, 31.96], [-1.64, 7.51, 30.7], [-9.85, 9.11, 29.41], [-1.64, 7.51, 28.14], [-3.29, 5.94, 26.83], [-1.67, 7.57, 25.51], [-3.28, 5.89, 24.19], [-1.55, 7.5, 22.96], [-1.64, 1.11, 33.18], [-3.28, 9.11, 31.96], [-1.64, 1.11, 30.7], [-9.85, 2.71, 29.41], [-1.64, 1.11, 28.14], [-3.3, 9.11, 26.82], [-1.65, 1.06, 25.5], [-3.27, 9.13, 24.19], [-1.81, 1.68, 22.46], [-1.64, 4.31, 33.18], [-3.28, 2.71, 31.96], [-1.64, 4.31, 30.7], [-9.85, 5.91, 29.41], [-1.64, 4.31, 28.14], [-3.29, 2.68, 26.87], [-1.67, 4.31, 25.64], [-3.23, 2.72, 24.31], [-1.36, 4.29, 23.31], [-8.2, 7.51, 33.18], [-9.85, 5.91, 31.96], [-8.21, 7.51, 30.7], [-6.57, 9.11, 29.41], [-8.21, 7.51, 28.14], [0.0, 5.93, 26.9], [-8.18, 7.57, 25.51], [-9.85, 5.97, 24.37], [-8.3, 7.5, 22.96], [-8.2, 1.11, 33.18], [-9.85, 9.11, 31.96], [-8.21, 1.11, 30.7], [-6.57, 2.71, 29.41], [-8.21, 1.11, 28.14], [-9.85, 9.1, 26.84], [-8.2, 1.06, 25.5], [-9.85, 9.11, 24.27], [-8.04, 1.68, 22.46], [-8.2, 4.31, 33.18], [-9.85, 2.71, 31.96], [-8.21, 4.31, 30.7], [-6.57, 5.91, 29.41], [-8.21, 4.31, 28.14], [0.0, 2.68, 26.87], [-8.18, 4.31, 25.64], [-9.85, 2.59, 24.34], [-8.49, 4.29, 23.31], [-4.92, 7.51, 33.18], [-6.56, 5.91, 31.96], [-4.92, 7.51, 30.7], [-3.28, 9.11, 29.41], [-4.92, 7.51, 28.14], [-6.56, 5.94, 26.83], [-4.93, 7.55, 25.43], [-6.57, 5.89, 24.19], [-4.93, 7.72, 22.88], [-4.92, 1.11, 33.18], [-6.56, 9.11, 31.96], [-4.92, 1.11, 30.7], [-3.28, 2.71, 29.41], [-4.92, 1.11, 28.14], [-6.55, 9.11, 26.82], [-4.93, 1.12, 25.49], [-6.58, 9.13, 24.19], [-4.93, 1.23, 22.9], [-4.92, 4.31, 33.18], [-6.56, 2.71, 31.96], [-4.92, 4.31, 30.7], [-3.28, 5.91, 29.41], [-4.92, 4.31, 28.14], [-6.56, 2.68, 26.87], [-4.93, 4.34, 25.54], [-6.62, 2.72, 24.31], [-4.93, 4.0, 23.09]], "largest_force_eV_per_A": 0.022}, "run_times": ["structure search with the learned potential PET-MAD and D3 (177 atoms): 345 s on 16 vCPUs (AMD EPYC).", "r²SCAN+rVV10 relaxation of a slab in our DFT code, 3 runs (81 to 177 atoms): 113 to 626 s each on 16 vCPUs (AMD EPYC, Intel Xeon).", "r²SCAN+rVV10 single point of a slab in our DFT code (177 atoms): 193 s on 60 vCPUs (Intel Xeon).", "r²SCAN+rVV10 single point of a slab in our DFT code, 2 runs (81 to 96 atoms): 50 to 133 s each on 16 vCPUs (AMD EPYC, Intel Xeon)."]}